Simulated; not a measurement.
{"formula": "SrPdGa2", "space_group": "R-3m", "property": "plasma frequency and Fermi velocity", "method": {"name": "r²SCAN", "program": "The DFT code and BoltzTraP2 26.3.1", "known_error": "In our tests on 28 metals, its plasma frequencies missed the measured ones by 13% in the median and were mostly too high, most of all in the magnets Fe and FeSn, at 1.7 and 2.6 times the measured."}, "notes": ["BoltzTraP2 interpolated the bands from 264 irreducible k-points. The sums over the Fermi surface are at 300 K, without spin–orbit coupling. The plasma frequency is Drude's, unscreened. All electrons are taken to have one mean free path λ, which isn't calculated. Correlations that make electrons heavier are left out.", "These are the figures of the magnetic order that is given, and can change much with that order."], "caution": "The crystal's structure or ground state is in some doubt; see the notes after the results.", "values": {"plasma_frequency_eV": 5.2, "rms_fermi_velocity_1e5_m_per_s": 6.57, "resistivity_times_mean_free_path_1e-16_ohm_m2": 13.4, "lowest_plasma_frequency_eV": 2.63, "highest_plasma_frequency_eV": 6.09, "resistivity_times_mean_free_path_along_best_axis_1e-16_ohm_m2": 10.3, "resistivity_times_mean_free_path_along_worst_axis_1e-16_ohm_m2": 35.0, "spin_polarisation_of_current_percent": -2}, "structure": {"cell": {"a": 4.315, "c": 16.819}, "sites": [["Sr", "3a", 0, 0, 0], ["Pd", "3b", 0, 0, 0.5], ["Ga", "6c", 0, 0, 0.2033]], "relaxed_in": "r²SCAN", "starting_structure": "a calculated one from the Alexandria database"}, "ground_state": {"method": "r²SCAN", "program": "dft", "energy_above_hull_meV_per_atom": 83, "magnetic_order": "ferromagnetic"}, "notes_on_the_results": {"notes": ["The plasma frequency is 6.09 eV in the ab plane and 2.63 along c, with a root mean square of 5.20.", "The resistivity times λ is 10.3 × 10⁻¹⁶ Ω m² in the ab plane and 35.0 along c, with a harmonic mean of 13.4.", "The mean plasma frequency is 3.63 eV for the majority spin and 3.71 eV for the minority spin, which add in squares. In these sums the two spins have 0.35 and 0.19 states per eV and atom, with root-mean-square velocities of 5.73 and 7.85 × 10⁵ m/s. With one relaxation time, the current's spin polarisation is 2%, in favour of the minority spin.", "The remaining notes are on the crystal's structure and ground state.", "Another structure of this formula, one built by analogy with a form of SrPdIn₂, in space group Cmcm, lies 42 meV per atom below the crystal.", "DFT often gives a metal weak moments that the real one lacks, so this one's may not be real."]}, "run_times": {"this_property": ["r²SCAN single point with band energies, 3 runs (4 atoms, 2,560 k-points, spin-polarised): from 13 s (bands at 98 k-points) to 15 s (bands at 320 k-points) on 16 vCPUs (Intel Xeon), summing to 43 s.", "BoltzTraP2, band interpolation and Boltzmann transport, 2 runs (4 atoms, 7 bands): 10 s (98 irreducible k-points) and 10 s (264 irreducible k-points) on 4 vCPUs (AMD EPYC).", "Together these used 13 vCPU-minutes."]}}